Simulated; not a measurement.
{"formula": "Pd8Cu2Ge", "space_group": "C2/m", "property": "relaxed structure and formation energy", "method": {"name": "r²SCAN", "program": "dft", "known_error": "On alloys and other crystals with few anions or none in our tests, it missed measured formation enthalpies by 0.05 eV per atom and volumes by 1.5% on average. Its competing phases and elements may have used any of our builds. Put on one zero, their energies agreed within 0.13 meV per atom in nine of ten, but about one magnetic run in fifty ended in another state."}, "notes": ["A learned potential took the relaxation's first steps, and DFT finished it. No distortion of lower symmetry was looked for, except any that an order of spins or orbitals brings, so the crystal may be unstable against one.", "The hull is built from a list of measured and predicted phases of these elements, in the same method. Most of those were relaxed by a learned potential and then loosely by DFT, which in a few left the potential's cell as it was.", "In our tests the cohesive energies of 22 transition metals missed by 0.4 eV per atom on average, and a compound carries its elements' errors in proportion.", "The states at the Fermi level are averaged over about 0.1 eV.", "A label such as Pd1 counts that element's sites, in the structure's order.", "The formation energy is relative to fcc Pd (ferromagnetic in r²SCAN, unlike the real metal; the moments lower that metal by about 10 meV per Pd atom), fcc Cu and diamond Ge.", "Our list of phases has no other structure of this formula, so none was compared."], "values": {"formation_energy_eV_per_atom": -0.177, "energy_above_hull_meV_per_atom": 37, "cohesive_energy_eV_per_atom": 4.22, "band_gap_eV": 0.0, "states_at_fermi_level_per_eV_per_atom": 0.66, "unenhanced_sommerfeld_coefficient_mJ_per_K2_per_mol_of_atoms": 1.54, "density_g_per_cm3": 11.08, "volume_Å3_per_atom": 14.32, "magnetic_order": "none", "dimensions_of_bonding": 3, "is_polar": false, "nearest_neighbours_Å": {"Pd–Cu": 2.53, "Pd–Ge": 2.55}, "neighbours": {"Pd1": "1 Ge at 2.66 Å, 8 Pd at 2.68 to 2.85 Å and 3 Cu (1 at 2.69 and 2 at 2.74 Å) [cuboctahedron]", "Pd2": "1 Ge at 2.55 Å, 3 Cu (1 at 2.62 and 2 at 2.74 Å) and 8 Pd at 2.66 to 2.89 Å [cuboctahedron]", "Pd3": "3 Cu (1 at 2.53 and 2 at 2.67 Å), 7 Pd at 2.66 to 2.78 Å and 2 Ge at 2.95 Å [cuboctahedron]", "Pd4": "2 Ge at 2.64 Å, 1 Cu at 2.69 Å and 9 Pd at 2.71 to 2.85 Å [cuboctahedron]", "Cu": "10 Pd at 2.53 to 2.74 Å and 2 Cu at 2.84 Å [cuboctahedron]", "Ge": "12 Pd at 2.55 to 2.95 Å [cuboctahedron]"}, "shortest_distances_of_other_pairs_Å": {"Cu–Ge": 3.91}, "lowest_mixture_of_other_formulas": [{"formula": "Pd5Ge", "space_group": "C2/m", "share_of_atoms": 0.545, "formation_energy_eV_per_atom": -0.31, "structure_is_from": "the Materials Project"}, {"formula": "PdCu", "space_group": "Pm-3m", "share_of_atoms": 0.364, "formation_energy_eV_per_atom": -0.124, "structure_is_from": "the Materials Project"}, {"formula": "Pd", "share_of_atoms": 0.091}], "energy_above_that_mixture_meV_per_atom": 37}, "structure": {"cell": {"a": 13.734, "b": 4.031, "c": 5.841, "beta": 103.02}, "sites": [["Pd", "4i", 0.095, 0, 0.4505], ["Pd", "4i", 0.1747, 0, 0.9191], ["Pd", "4i", 0.349, 0, 0.7941], ["Pd", "4i", 0.4594, 0, 0.256], ["Cu", "4i", 0.2774, 0, 0.3548], ["Ge", "2a", 0, 0, 0]], "relaxed_in": "r²SCAN", "before_relaxation": {"source": "a calculated one from the Alexandria database", "space_group": "C2/m", "cell": {"a": 13.886, "b": 4.057, "c": 5.955, "beta": 103.55}, "sites": [["Pd", "4i", 0.0949, 0, 0.4511], ["Pd", "4i", 0.1756, 0, 0.9184], ["Pd", "4i", 0.3506, 0, 0.7967], ["Pd", "4i", 0.4587, 0, 0.2582], ["Cu", "4i", 0.277, 0, 0.3569], ["Ge", "2a", 0, 0, 0]]}}, "notes_on_the_results": {"notes": ["The relaxed crystal is itself among the listed phases, one from Alexandria.", "No lower state came from starting with parallel or opposed spins."]}, "run_times": {"relaxation_and_ground_state": ["The learned potential PET-MAD, first guess at the structure, which DFT may not use (11 atoms): 15 s on 4 vCPUs (AMD EPYC).", "r²SCAN single point, 2 runs (11 atoms): 14 s (200 k-points, light settings) and 22 s (72 k-points, spin-polarised) on 4 vCPUs.", "r²SCAN single point, 11 runs (11 atoms): from 10 s to 17 s (both of those: 200 k-points, spin-polarised, light settings) on 16 vCPUs (AMD EPYC), summing to 2.3 min.", "r²SCAN relaxation (11 atoms, 280 k-points, 5 steps): 18 s on 16 vCPUs (AMD EPYC).", "r²SCAN single point with band energies (11 atoms, 315 k-points, bands at 398 k-points): 20 s on 16 vCPUs (AMD EPYC).", "Together these used 50 vCPU-minutes."]}}